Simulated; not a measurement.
{"formula": "Ca2VO4", "space_group": "I-42d", "property": "Bader charges", "method": {"name": "r²SCAN+U (U = 1 eV on V), with Bader's analysis of the density", "program": "our DFT code", "known_error": "In our tests on over 100 crystals, our DFT code's and VASP's mean charges of an element differed by 0.01 e in the median, and by about 0.3 e at most, in perchlorates, where our DFT code's match a calculation with all the electrons."}, "notes": ["A Bader charge is not an oxidation state: in a salt it's usually smaller, and in an alloy it also counts how the atoms share the space.", "Our own script averages the atoms' charges, and gives any maximum of the density on a bond between two like atoms of a non-metal or metalloid to those atoms.", "The remaining notes are on the crystal's structure and ground state.", "r²SCAN+U can choose the wrong magnetic order, or give one to a crystal that really has none.", "A U can give moments to a compound with one d electron that really has none, as it does the metal SrVO₃, and VO₂, whose ions really pair."], "caution": "The crystal's structure or ground state is in some doubt; see the notes after the results.", "values": {"mean_charges_e": {"Ca": 1.6, "V": 2.06, "O": -1.31}, "mean_basin_volumes_Å3": {"Ca": 12.6, "V": 8.8, "O": 17.5}}, "structure": {"cell": {"a": 7.751, "c": 6.94}, "sites": [["Ca", "8d", 0.2878, 0.25, 0.125], ["V", "4a", 0, 0, 0], ["O", "16e", 0.0411, 0.2053, 0.888]], "relaxed_in": "r²SCAN+U (U = 1 eV on V)", "starting_structure": "a calculated one from the Alexandria database"}, "ground_state": {"method": "r²SCAN+U", "program": "our DFT code", "energy_above_hull_meV_per_atom": 56, "magnetic_order": "antiferromagnetic"}, "notes_on_the_results": {"notes": ["The remaining notes are on the crystal's structure and ground state.", "Another structure of this formula, one built by analogy with a form of Ca₂MnO₄, in space group I4_1/acd, lies 44 meV per atom below the crystal."]}, "run_times": {"this_property": ["Our DFT code, r²SCAN+U single point with Bader charges (14 atoms, 192 k-points, spin-polarised): 23 s on 16 vCPUs (AMD EPYC)."]}}